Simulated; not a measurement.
{"formula": "C20H20N2O8Zn", "space_group": "P-1", "property": "refractive index and optical absorption", "method": {"name": "r²SCAN+rVV10 by independent particles, moved to HSE06's gap, without excitons, local fields, phonons or spin–orbit coupling", "program": "dft", "known_error": "In our tests on 54 crystals with direct gaps over 1.2 eV, it missed the refractive index measured below the gap by 3% on average, while Abbe numbers were about a quarter too high, and absorption near the edge was often only half the measured."}, "notes": ["Local fields would lower the index and the absorption most for light polarised perpendicular to its layers. In our tests on four layered semiconductors, that index less the one within the layers was 0.2 to 0.6 too high, so a large birefringence may be half the real one, and a small one many times too small or of the wrong sign.", "The onsets share the error of HSE06's gap. In our tests on 150 semiconductors to which it gave 1 to 4 eV, HSE06 missed the measured gap by 0.3 eV on average, and was up to about 1 eV too narrow in ionic ones.", "Coordinates of k are in the reciprocal axes of the conventional cell.", "The remaining notes are on the crystal's structure and ground state.", "The gap in r²SCAN+rVV10 is typically 20 to 30% too narrow, by our tests."], "caution": "Some of these results are doubtful; see the notes after them.", "structure": {"cell": {"a": 5.623, "b": 7.922, "c": 10.612, "alpha": 105.76, "beta": 96.27, "gamma": 98.45}, "sites": [["N", "2i", 0.005, 0.1944, 0.1866], ["H", "2i", 0.1303, 0.7739, 0.3885], ["H", "2i", 0.1307, 0.9894, 0.6054], ["H", "2i", 0.2386, 0.5581, 0.2487], ["H", "2i", 0.2593, 0.2405, 0.9448], ["H", "2i", 0.3155, 0.7335, 0.8766], ["H", "2i", 0.3278, 0.5157, 0.6663], ["H", "2i", 0.3262, 0.1432, 0.2683], ["H", "2i", 0.3392, 0.3507, 0.4887], ["H", "2i", 0.3859, 0.5432, 0.108], ["H", "2i", 0.4581, 0.1165, 0.9326], ["Zn", "1a", 0, 0, 0], ["C", "2i", 0.0022, 0.4372, 0.4346], ["C", "2i", 0.1298, 0.719, 0.1264], ["C", "2i", 0.1729, 0.7109, 0.7933], ["C", "2i", 0.1801, 0.5894, 0.6729], ["C", "2i", 0.1844, 0.2214, 0.2879], ["C", "2i", 0.1896, 0.3393, 0.4117], ["C", "2i", 0.2938, 0.8709, 0.4366], ["C", "2i", 0.2924, 0.9926, 0.5586], ["C", "2i", 0.3217, 0.635, 0.1884], ["C", "2i", 0.4961, 0.1227, 0.6223], ["O", "2i", 0.0853, 0.3597, 0.8943], ["O", "2i", 0.2086, 0.8619, 0.099], ["O", "2i", 0.3325, 0.155, 0.9846], ["O", "2i", 0.4692, 0.2398, 0.7384]], "relaxed_in": "r²SCAN+rVV10", "starting_structure": "a measured one from the Crystallography Open Database"}, "values": {"refractive_index_at_long_wavelengths": 1.79, "electronic_permittivity": 3.2, "refractive_index_at_589_nm": 1.84, "refractive_index_at_589_nm_by_polarisation": {"at 31° from b": 1.66, "at 11° from a": 1.87, "at 43° from c": 1.98}, "birefringence_at_long_wavelengths": 0.272, "birefringence_at_589_nm": 0.315, "abbe_number": null, "onset_of_direct_absorption_at_1_per_μm_eV": 3.7, "onset_above_band_gap_eV": 1.07, "onset_of_direct_absorption_at_10_per_μm_eV": 4.4, "direct_absorption_at_589_nm_per_μm": 0, "efficiency_of_an_ideal_solar_cell_0.5_μm_thick_by_direct_absorption_percent": 2.1}, "ground_state": {"method": "r²SCAN+rVV10", "program": "dft", "energy_above_hull_meV_per_atom": 190, "magnetic_order": "none"}, "notes_on_the_results": {"notes": ["Every transition is moved up by 0.83 eV, which makes the least direct gap 2.65 eV, as in HSE06. The band gap in HSE06 is 2.63 eV, and without phonons nothing is absorbed between the two.", "The transition across r²SCAN+rVV10's least direct gap, at the zone-boundary point k = (0.5, −0.5, 0), is weak: its Kane energy 2|p|²/m is 0.01 eV, as a mean over polarisations. The first transition at that point whose mean Kane energy is 1 eV or more lies 2.00 eV higher.", "Direct absorption that is under 1 per μm, but can still matter in a thick piece, begins at the least direct gap of 2.65 eV.", "Some polarisation reaches 1 per μm at 2.88 eV, but from 2.96 to 3.54 eV none does, and only at 4.16 eV do they all. The first polarisation lies at 24° from a and the last at 44° from a, 21° apart. In between, the strongest absorption falls back to 0.00 per μm, at 3.16 eV.", "Up to 10 eV, the mean ε₂, smoothed, has 6 peaks, of which the lowest in energy and the most prominent are 4.1 at 4.9 eV, 2.9 at 6.0 eV, 2.9 at 6.8 eV and 2.4 at 7.7 eV.", "The mean index rises by 0.0446 from 656 to 486 nm, for an Abbe number of 18.8, which doesn't count, since the crystal absorbs at or near those wavelengths.", "Sunlight (AM1.5G) offers 4.7 mA/cm² above the band gap of 2.63 eV, of which a film 500 nm thick on a mirror, with no reflection at its front, absorbs 1.0. With only the radiative loss of a perfect absorber with that gap, a film's efficiency would be 2.1%.", "A weaker band lies below the main absorption, and the onset at 1 per μm may be either's."]}, "run_times": {"this_property": ["HSE06 single point with band energies (51 atoms, 24 k-points, bands at 4 k-points): 29 s on 32 vCPUs (AMD EPYC).", "r²SCAN+rVV10 single point with independent-particle optics, 2 runs (51 atoms, 45 k-points): 29 s (1 k-point for the optics, 65 empty bands) and 5.1 min (115 empty bands) on 16 vCPUs (AMD EPYC).", "Together these used 1.8 vCPU-hours."]}}